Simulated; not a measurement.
{"formula": "Ag7Au2In2Sn", "space_group": "Imm2", "property": "orbital make-up of the electronic states", "method": {"name": "r²SCAN, with Löwdin's projections of the states", "program": "our DFT code", "known_error": "In our tests on 61 crystals, our DFT code and VASP agreed within 0.05 eV on a centre and 1 point on a share nine times in ten, but another choice of orbitals often changes a share by 10 to 60% of itself, and typically moves a centre by 0.1 eV, or by 0.3 for an early metal's d and 0.7 for a metal's p."}, "notes": ["Our DFT code projects the states on free atoms' orbitals, made orthogonal by Löwdin's method, and our own script averages over energy, so counts and shares are approximate.", "A shell's centre is the mean energy of the middle 80% of its filled states, over all its element's atoms, and its marks are the means around their 10% and 90% points. Its count includes its share of the bonds, so a formally empty shell has one too.", "Energies are from the Fermi level, and states are counted down to −12 eV, or −17 for In 5s, In 5p, Sn 5s and Sn 5p. A shell may have gaps between its marks, so its centre is a mean and needn't be a level. Weight in a distant band can pull a mark far out, and the centre too.", "Densities of states are of both spins, and are converged to about 5%, except beside narrow peaks and in dips. Those at the Fermi level are averaged over about 0.1 eV, so beside a steep edge they take in its tail.", "The rest of the states lies in shells that aren't named, such as most elements' outer s, or in no orbital, as between the atoms. Most metals' empty p shells aren't projected on, so their neighbours' counts and shares take in part of that weight.", "These states are calculated without spin–orbit coupling, which would split Au 5d, In 5p and Sn 5p."], "values": {"filled_shells": {"Ag 4d": {"electrons_per_atom": 9.8, "centre_eV": -4.98, "lower_mark_eV": -6.1, "upper_mark_eV": -3.7}, "Au 5d": {"electrons_per_atom": 9.7, "centre_eV": -4.63, "lower_mark_eV": -6.0, "upper_mark_eV": -3.4}, "In 5s": {"electrons_per_atom": 1.4, "centre_eV": -5.84, "lower_mark_eV": -8.3, "upper_mark_eV": -1.1}, "In 5p": {"electrons_per_atom": 2.5, "centre_eV": -3.43, "lower_mark_eV": -6.6, "upper_mark_eV": -0.5}, "Sn 5s": {"electrons_per_atom": 1.6, "centre_eV": -7.67, "lower_mark_eV": -9.5, "upper_mark_eV": -1.9}, "Sn 5p": {"electrons_per_atom": 3.3, "centre_eV": -3.25, "lower_mark_eV": -6.4, "upper_mark_eV": -0.5}}, "states_at_the_fermi_level_per_eV_per_atom": 0.25, "mean_states_per_eV_per_atom_in_ranges_from_the_fermi_level": {"−1.5 to 0 eV": 0.31, "−0.3 to 0 eV": 0.28, "0 to 0.3 eV": 0.25, "0 to 1.5 eV": 0.24}, "shares_at_the_fermi_level_percent": {"In 5p": 31, "Sn 5p": 15, "Ag 4d": 10, "In 5s": 7, "Au 5d": 4, "Sn 5s": 2, "the rest": 30}, "states_at_the_fermi_level_per_eV_per_atom_of_its_element": {"Ag 4d": 0.044, "Au 5d": 0.065, "In 5s": 0.11, "In 5p": 0.45, "Sn 5s": 0.06, "Sn 5p": 0.46}}, "structure": {"cell": {"a": 4.822, "b": 18.071, "c": 5.184}, "sites": [["Ag", "2a", 0, 0, 0], ["Ag", "4d", 0, 0.0807, 0.4977], ["Ag", "4d", 0, 0.3389, 0.1397], ["Ag", "4d", 0, 0.4173, 0.6609], ["Au", "4d", 0, 0.2465, 0.5806], ["In", "4d", 0, 0.1703, 0.0485], ["Sn", "2b", 0, 0.5, 0.1655]], "relaxed_in": "r²SCAN", "starting_structure": "a calculated one from the Alexandria database"}, "ground_state": {"method": "r²SCAN", "program": "our DFT code", "energy_above_hull_meV_per_atom": 43, "magnetic_order": "none"}, "notes_on_the_results": {"notes": ["Within 1.5 eV of the Fermi level the density of states, per eV and atom and averaged over about 0.1 eV, is highest (0.33) at −1.30 eV. Within 1.5 eV of the Fermi level it is lowest (0.19) at the upper end of that range."]}, "run_times": {"this_property": ["Our DFT code, r²SCAN single point with density of states (12 atoms, 8×8×8 k-mesh, 14×14×14 k-mesh for the density of states): 1.9 min on 16 vCPUs (AMD EPYC)."]}}